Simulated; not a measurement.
{"formula": "La3Zn8In3", "space_group": "Immm", "property": "optical response and colour of a metal", "method": {"name": "r²SCAN", "program": "dft", "known_error": "In our tests on 21 metals, its reflectance near 633 nm missed the measured one by 4 percentage points in the median, but by 19 to 28 in copper, TiN and AuAl₂, and in an earlier test by 38 in VN."}, "notes": ["The spectrum is that of independent particles, without local fields or spin–orbit coupling. The free electrons' damping isn't calculated, but taken as 0.1 eV. The transitions between bands are smeared by 0.1 eV, and their lifetimes, which would smooth peaks and dips, are left out.", "A reflectance is a flat surface's at normal incidence, and the colour is that of its mirror reflection in daylight. They and ε are means over polarisations. The film is free-standing and has that mean ε, and the sunlight is AM1.5G. The sphere is far smaller than the wavelength, and a value for a range is a mean over photon energy.", "r²SCAN misplaces the f levels of La, so the transitions from or to them are unreliable.", "The lowest plasmon is taken as the first energy at which ε₁ rises through zero with an ε₂ under 2, or under 5 if that zero is sharp. The strongest peak of energy loss can lie far higher. Over 8 eV ε₁ often grazes zero, so the plasmon can be many eV wide, and another zero could have counted. Its energy hasn't been tested against measurement."], "values": {"unscreened_plasma_energy_of_free_electrons_eV": 3.5, "least_unscreened_plasma_energy_over_polarisations_eV": 2.53, "polarisation_of_plasmon_and_onset": "along a", "lowest_plasmon_eV": 12.34, "interband_onset_eV": null, "reflectance_percent": {"450 nm": 60, "550 nm": 63, "633 nm": 64, "650 nm": 64}, "permittivity_at_633_nm": {"ε1": -8.7, "ε2": 22}, "interband_ε2": {"0.5 eV": 77, "0.75 eV": 59, "1 eV": 45, "1.25 eV": 44, "1.5 eV": 31, "2 eV": 21, "3 eV": 10, "5 eV": 7.7}, "plasmonic_quality_−ε1/ε2_at_633_nm": 0.39, "colour_CIELAB": {"L*": 83, "a*": -1, "b*": 3, "C*": 3}, "sunlight_absorbed_by_an_opaque_piece_percent": 35, "daylight_through_a_10_nm_film_percent": 21, "width_of_hyperbolic_range_eV": 0.0, "absorption_of_a_small_sphere_in_water_um2_per_um3": {"400 to 700 nm": 17, "700 to 1350 nm": 4.0}, "mean_interband_ε2_from_800_to_2500_nm": 49}, "structure": {"cell": {"a": 4.475, "b": 9.821, "c": 13.577}, "sites": [["La", "2a", 0, 0, 0], ["La", "4i", 0, 0, 0.3053], ["Zn", "8l", 0, 0.2629, 0.1569], ["Zn", "8l", 0, 0.3719, 0.3353], ["In", "2d", 0.5, 0, 0.5], ["In", "4h", 0, 0.222, 0.5]], "relaxed_in": "r²SCAN", "starting_structure": "a calculated one from the Alexandria database"}, "ground_state": {"method": "r²SCAN", "program": "dft", "energy_above_hull_meV_per_atom": 41, "magnetic_order": "none"}, "notes_on_the_results": {"notes": ["The free electrons' plasma energy is 3.50 eV (3.9 along a, 3.9 along b and 2.5 along c). The plasmon is given for light polarised along a, where the crystal conducts best. That polarisation's ε₁ first rises through zero at 3.63 eV, but with an ε₂ of 9.5 that is too damped to count as a plasmon. The lowest zero that is sharp, or has little loss, is the plasmon at 12.34 eV.", "For light polarised along a, the ε₂ of the transitions between bands is already over 1 at 0.3 eV, the lowest energy that is looked at, so no onset is given. A clear window, in which it stays under 1 just above the plasmon, is looked for only where the plasmon lies under 5 eV.", "At 633 nm, depending on the polarisation, it reflects 64% along a, 66% along b and 62% along c, a contrast of 4 points.", "The absorption of a small sphere of it in water has no strong, clear peak between 0.5 and 5 eV, but rises to 69 μm² per μm³ by 5 eV. The sphere's plasmon needs ε₁ near −3.5 and a small ε₂.", "From 0.43 eV to 1.20 eV, ε₁ is negative for one polarisation and positive for another, and that is the widest of several such stretches. But to count as hyperbolic it has to be larger in size than ε₂ in both, and no such range is 0.05 eV wide. Within that stretch it comes nearest at 0.60 eV, where ε is −31 + 70i along a, −37 + 86i along b and 23 + 61i along c."]}, "run_times": {"this_property": ["r²SCAN single point with independent-particle optics (14 atoms, 288 k-points, 144-point k-mesh for the optics, 207 bands, k·p interpolation between the k-points): 65 s on 16 vCPUs (AMD EPYC)."]}}